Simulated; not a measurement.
{"molecule": "PBr", "what": "The cross section and rate for the ionisation of phosphorus monobromide by electrons, with its polarisability, in the gas", "formula": "BrP", "about": "Each species is calculated as one molecule in vacuum, in its lowest form found. Molecules are chosen to fill series, and some have never been made.", "series": ["The ions of MBr, in the gas", "The ions of PX, in the gas", "The ions of POₙBr, in the gas", "The ions of PHₙBr, in the gas", "The ions of PFₙBr, in the gas", "The ions of PClₙBr, in the gas", "The ions of PBrₙ, in the gas"], "method": {"structure": "The lowest form found of the neutral, a triplet, from starts that the learned potential OrbMol-v2 proposed. It was relaxed in ωB97X-D3(BJ), in PySCF.", "cross_section": "The binary-encounter-Bethe (BEB) model of Kim and Rudd (Phys. Rev. A 50, 3954), a formula with no fitted constant, on the binding and kinetic energies of Hartree–Fock orbitals from PySCF 2.15.1. Those are in def2-TZVP. The level with the largest share (91%) of the orbital that ωB97X-D3(BJ)'s ion lacks is moved to ωB97M-V's vertical ionisation energy, as is any that lies above that, and the others keep Hartree–Fock's energies, which are often too deep. The rates depend strongly on those levels, so they're rougher than the peak. It's the total over all the ions that a collision gives, but leaves out excitation followed by autoionisation. Orbitals of like energies are listed together. Atoms beyond Ne have that basis uncontracted, and SBKJC core potentials, after Huo and Kim (Chem. Phys. Lett. 319, 576). Ionisation from those cores is left out.", "on_G₀W₀'s_levels": "The same sum, on ωB97X-D3(BJ)'s orbitals in that basis, with their binding energies from PySCF's G₀W₀ (density-fitted, by analytic continuation), and with no level moved. Each estimates a band of the photoelectron spectrum, without spin–orbit coupling, though beyond about 20 eV a real band often breaks up into satellites. Levels that DFT puts deeper than 40 eV only keep DFT's energies, and are marked so. A level's make-up is Löwdin's, in the free atoms' orbitals. Each spin has levels of its own, which only roughly stand for the ion's multiplets.", "dipole_and_polarisability": "ωB97M-V without its VV10 term, in PySCF, with all electrons in x2c-TZVPPall and diffuse functions. The polarisability is the electronic part alone, from the dipole in small static fields."}, "checks_against_measurements": ["On 13 measured peak cross sections of main-group molecules (etchants, CO2 and halides of Si, Ga, Ge and Sn), BEB on Hartree–Fock's levels is off by a mean of 1.54 Å² (20.6%), and it misses the limits that were set beforehand (20% in values, 50% in their differences, and 85% of those with the right sign). Its mean signed error is -9.8%, and its largest is 3.71 Å². Its differences between related molecules are 38% off, and 10 of the 11 that are clearly not zero have the right sign. On those 13, BEB on G₀W₀'s levels is off by 22.7%, and misses the limits too. On 7 more (alcohols, oxides of nitrogen and C2H2), which are too few to judge, the two are off by 12.5% and 20.6%, or 16.1% and 19.5% with a rough value for SiMe4.", "The rates, and the cross sections away from the peak, aren't checked.", "On 240 measured photoelectron bands up to 20 eV, of 50 small closed-shell molecules with no metal (matched in order), G₀W₀ is off by a mean of 0.24 eV (1.6%) and at most 1.0 eV, which passes the limit of 3% that was set beforehand. On 58 measured first bands of closed shells, many with heavy atoms, G₀W₀ is off by a mean of 0.15 eV (1.3%) and at most 0.5 eV, which passes the limit of 3% that was set beforehand. Radicals' aren't checked.", "On 16 measured polarisabilities (of hydrides, halides, three metallocenes and OsO4), ωB97M-V is off by a mean of 0.31 Å³ (3.6%), which passes the limit of 6% that was set beforehand, as do its trends. It had no case like this one, so this counts as unchecked."], "vertical_ionisation_energy_eV": {"ωB97M-V": 9.01, "PBE0-D3(BJ)": 9.18, "r²SCAN-D4": 9.18, "B2GP-PLYP-D3(BJ)": 9.04, "CCSD(T)": 9.06}, "Hartree–Fock_orbitals_[binding_eV,kinetic_eV,electrons]": [[9.8, 18.3, 2, "moved to the ionisation energy"], [11.9, 17.0, 2], [12.2, 16.5, 1], [13.1, 18.1, 1], [13.3, 15.7, 2], [18.1, 12.8, 1], [22.2, 12.3, 1], [28.7, 12.6, 1], [29.4, 12.0, 1]], "BEB_cross_section_Å²": {"10 eV": 0.231, "12 eV": 0.706, "15 eV": 2.03, "20 eV": 4.04, "30 eV": 6.34, "50 eV": 7.75, "70 eV": 7.72, "100 eV": 7.12, "200 eV": 5.23, "500 eV": 2.88, "1000 eV": 1.7}, "its_peak": {"eV": 58, "Å²": 7.82}, "BEB_rate_coefficient_for_Maxwellian_electrons_m³_per_s": {"kT = 2 eV": {"value": 3.9e-16, "with_the_methods'_highest_and_lowest_ionisation_energies": [3.6e-16, 3.9e-16]}, "kT = 3 eV": {"value": 2.7e-15, "with_the_methods'_highest_and_lowest_ionisation_energies": [2.5e-15, 2.7e-15]}, "kT = 5 eV": {"value": 1.5e-14, "with_the_methods'_highest_and_lowest_ionisation_energies": [1.5e-14, 1.5e-14]}, "kT = 10 eV": {"value": 6.7e-14, "with_the_methods'_highest_and_lowest_ionisation_energies": [6.6e-14, 6.7e-14]}}, "on_G₀W₀'s_levels": {"G₀W₀_levels_[binding_eV,kinetic_eV,electrons,make-up]": [[9.3, 17.9, 2, "72% P 3p, 27% Br 4p"], [11.6, 16.9, 2, "90% Br 4p"], [12.1, 17.1, 1, "42% Br 4p, 32% P 3p"], [12.5, 16.2, 2, "72% Br 4p, 27% P 3p"], [12.9, 18.0, 1, "50% Br 4p, 32% P 3p"], [17.4, 12.6, 1, "63% P 3s, 26% Br 4p"], [19.1, 12.3, 1, "71% P 3s"], [25.2, 12.6, 2, "81% Br 4s"]], "BEB_cross_section_Å²": {"10 eV": 0.156, "12 eV": 0.638, "15 eV": 2.1, "20 eV": 4.19, "30 eV": 6.67, "50 eV": 8.13, "70 eV": 8.08, "100 eV": 7.44, "200 eV": 5.44, "500 eV": 2.99, "1000 eV": 1.76}, "its_peak": {"eV": 58, "Å²": 8.19}, "BEB_rate_coefficient_for_Maxwellian_electrons_m³_per_s": {"kT = 2 eV": 3.6e-16, "kT = 3 eV": 2.7e-15, "kT = 5 eV": 1.5e-14, "kT = 10 eV": 7e-14}, "agreement": "Its first level, at 9.28 eV, is 2% above ωB97M-V's vertical ionisation energy without its spin–orbit shift. Its peak is 5% above that on Hartree–Fock's levels, and its rate at kT = 3 eV is 1% below theirs."}, "in_ωB97M-V": {"dipole_moment_D": 0.38, "mean_polarisability_Å³": 7.24}, "atoms_in_ωB97X-D3(BJ)_Å": "P 0.000 0.000 0.000; Br 1.422 -0.410 -1.580", "run_times": ["ωB97X-D3(BJ) relaxations of a neutral species, with its vibrations, and its single points in four functionals and with spin–orbit coupling, and its ions at that structure, its Hartree–Fock orbitals and its dipole in small fields, in PySCF (2 atoms): 87 s on 4 vCPUs (AMD EPYC).", "ωB97X-D3(BJ) single points of a neutral and its cation, with the neutral's Hartree–Fock orbitals and G0W0 levels, in PySCF (2 atoms): 16 s on 4 vCPUs (AMD EPYC)."]}